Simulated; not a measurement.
{"fragment": "cyclo[CCH(O)CH2CH2CCHCHCH]", "formula": "C8H8O", "face": "Rh(111)", "about": "Part of a network of reactions for the thermal atomic layer deposition of Rh on itself. The slab was cut from the crystal at rev-vdW-DF2's lattice (a = 3.811 Å), and is 6.6 Å thick, with its lowest 50% of atoms held. In rev-vdW-DF2's tests of this slab with Cl, CO and an adatom, a finer k-mesh than the energies' moved an energy of adsorption by up to 0.01 eV (0.6%), a wider cell (where the site was the same) by 0.04 eV (2.1%), and more held layers by 0.06 eV (3.0%), where the percentages are of those energies' mean size. The clean slab has no moment in rev-vdW-DF2, but r²SCAN+rVV10 has a magnetic state that is 3 meV an atom lower, which isn't used.", "method": "Plane-wave PAW DFT. rev-vdW-DF2 made the structures and vibrations, from starts that learned potentials proposed, and r²SCAN+rVV10, optB88-vdW and RPBE are single points on those structures. optB88-vdW is close kin to rev-vdW-DF2, so their agreement shows little, and RPBE has no dispersion, so it binds large fragments too weakly. A star marks what is adsorbed. Each fragment is alone in its cell on a clean face, where a film that grows is crowded and rough. Energies are electronic, with no zero-point energy unless they say so. The slab is Rh64, with its lowest 32 atoms held, in a cell of 1.01 nm² by 25 Å, with a dipole correction. Its k-mesh is 2×2 shifted for structures and 3×3 shifted for energies, which are extrapolated from a Gaussian smearing of 0.2 eV. Each energy had a search for lower electronic states. rev-vdW-DF2's also tested for a magnet, and the other methods have spin only where it found one. Free molecules and solids were relaxed in rev-vdW-DF2 too, in cells and meshes of their own, and each method has one cutoff for them and the slab. Atoms count as bonded within 1.22 times the sum of their covalent radii plus 0.1 Å, and hollows of different stacking aren't told apart. Wavenumbers are with the slab held still, so by the reduced mass the stretch of a bond to one of its atoms is too low, by up to about half where that atom is much the lighter.", "search": "The learned potential PET-MAD relaxed 112 starts, which were made by docking it at random sites. It then tried 96 changes to the lowest. Another learned potential relaxed 144 more starts. DFT relaxed 2 of the proposed structures.", "known_errors": ["Against 9 binding energies of H, O and small molecules on Ru, Rh and Ir, derived from measurements, the mean absolute error was 0.33 eV (29% of the mean size) in rev-vdW-DF2, 0.49 (43%) in r²SCAN+rVV10, 0.33 (29%) in optB88-vdW and 0.29 (25%) in RPBE. In rev-vdW-DF2, all of them were too strong. RPBE's error is mostly that of NH₃ and two alkanes, which it binds too weakly or not at all. In rev-vdW-DF2, 7 differences between them of over 0.2 eV (0.61 on average) were 25% off, and 100% had the right sign. So rev-vdW-DF2 missed our pass mark (0.2 eV and 25%, with differences under 50% off and 85% right in sign). Trends between faces are barely tested. No measured case had a halogen, a precursor or a large ligand, or was on Mo or a compound.", "A random 75 early fragments were searched again, about three times as hard and from another seed. In rev-vdW-DF2 that found a state over 0.1 eV lower (3% of a mean formation energy) in 6 of them, by at most 0.8 eV. The larger ones among them had had about 50 to 65 starts on PET-MAD, where later ones have 112."], "first_starts_that_became_something_else_on_PET-MAD": {"[O][CH]1[CH2][CH2][C]2[CH][CH][CH][C]21*": 11, "[O][CH]1[C][CH][CH]2[CH][C]2[CH2][CH2]1*": 9, "[C]1[CH][CH][CH][C]2[O][CH]2[CH2][CH2]1*": 7, "[C]1[CH][CH][CH][C]2[CH2][CH2][CH]1[O]2*": 6, "others": 28}, "formation_energy_eV": {"reaction": "H2O(g) + 8 CH4(g) → cyclo[CCH(O)CH2CH2CCHCHCH]* + 13 H2(g)", "rev-vdW-DF2": 7.09, "r²SCAN+rVV10": 7.86, "optB88-vdW": 7.17, "RPBE": 10.57, "range": "3.48 eV, 43% of their mean size (0.77 eV without RPBE)", "signs": "agree"}, "in_rev-vdW-DF2": {"bonded": "O to 1 Rh; C to 2 Rh (×2); C to 1 Rh (×3)", "bonds_to_the_slab_Å": {"O1–Rh(s)": [1.98], "C4–Rh(s)": [2.04, 2.06], "C5–Rh(s)": [2.13], "C7–Rh(s)": [2.42], "C9–Rh(s)": [2.11], "C11–Rh(s)": [2.05, 2.06]}, "own_bonds_Å": {"O1–C2": 1.41, "C2–C4": 1.51, "C4–C5": 1.47, "C5–C7": 1.44, "C7–C9": 1.45, "C9–C11": 1.48, "C11–C12": 1.51, "C2–C15": 1.55, "C12–C15": 1.54}, "bader_charge_e": -0.71, "bader_charges_e": {"O1": -0.93, "C2": 0.54, "C4": -0.19, "C5": -0.08, "C7": -0.07, "C9": -0.08, "C11": -0.18, "C12": 0.04, "C15": 0.04}, "work_function_eV": {"clean": 5.43, "with_it": 4.44}, "d_band_centre_of_the_bonded_atoms_when_clean_eV": -1.77, "largest_move_of_a_slab_atom_Å": 0.13, "wavenumbers_cm-1": "103 137 141 197 251 278 301 319 368 414 449 465 477 545 564 641 658 761 778 793 814 822 876 914 915 931 992 1004 1029 1052 1102 1107 1135 1170 1212 1232 1267 1283 1297 1321 1357 1390 1411 2803 2810 2910 2939 2972 2984 2999 3060", "poses_and_their_eV_above_it_on_the_structures_mesh": [["O to 1 Rh; C to 2 Rh (×2); C to 1 Rh (×3)", 0.0], ["O to 1 Rh; C to 2 Rh (×2); C to 1 Rh (×3)", 0.05]], "structure_Å": "O1 0.00 0.00 2.05; C2 -1.10 -0.64 2.64; H3 -0.72 -1.45 3.31; C4 -2.04 -1.27 1.64; C5 -3.27 -1.96 2.08; H6 -3.18 -2.89 2.66; C7 -4.51 -1.24 2.20; H8 -5.34 -1.76 2.68; C9 -4.64 0.19 2.02; H10 -5.43 0.67 2.62; C11 -3.46 1.01 1.66; C12 -2.54 1.51 2.76; H13 -1.74 2.16 2.34; H14 -3.11 2.14 3.46; C15 -1.87 0.36 3.54; H16 -2.63 -0.20 4.12; H17 -1.15 0.78 4.26; Rh(s) 0.11 -0.02 0.08; Rh(s) -1.27 -2.35 0.08; Rh(s) -2.58 0.00 0.10; Rh(s) -4.01 -2.39 0.12; Rh(s) -5.37 -0.04 0.05; Rh(s) -3.96 2.28 0.13"}, "run_times": ["a search for a fragment's poses with the learned potential PET-MAD (81 atoms): 904 s on 16 vCPUs (AMD EPYC).", "relaxations with a learned potential, and not DFT (81 atoms): 24 s on one shared H100.", "rev-vdW-DF2 relaxation of a slab, 3 runs (64 to 81 atoms): 27 to 156 s each on 16 vCPUs (AMD EPYC).", "rev-vdW-DF2 single point on a slab, with a search for lower electronic states, 3 runs (64 to 81 atoms): 18 to 802 s each on 16 vCPUs (AMD EPYC, Intel Xeon).", "r²SCAN+rVV10 single point on a slab, with a search for lower electronic states, 2 runs (64 to 81 atoms): 101 to 319 s each on 16 vCPUs (AMD EPYC, Intel Xeon).", "optB88-vdW single point on a slab, with a search for lower electronic states, 2 runs (64 to 81 atoms): 40 to 159 s each on 16 vCPUs (AMD EPYC, Intel Xeon).", "RPBE single point on a slab, with a search for lower electronic states, 2 runs (64 to 81 atoms): 29 to 41 s each on 16 vCPUs (AMD EPYC).", "rev-vdW-DF2 force constants of an adsorbate by finite differences in the DFT code, 3 runs (81 atoms): 656 to 1,943 s each on 16 vCPUs (Intel Xeon)."]}